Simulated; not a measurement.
{"formula": "HfS2", "space_group": "R-3m", "property": "point defect", "of": {"defect": "F on S's site"}, "method": {"name": "DD-RSH-CAM supercell at one k-point, with the atoms held where r²SCAN+rVV10 left them after a search in PBEsol, and corrected for its size", "program": "VASP 6.6.1, with our DFT code for the band gap and the permittivities, and pydefect 0.10.1 for the correction", "known_error": "Seventeen donors' levels were 0.19 eV from measured ones on average, but the six deeper than 0.1 eV were 0.4 off and the worst 1.7."}, "notes": ["Charges from +1 to −1 were calculated, in a supercell of 48 atoms whose images lie 10.3 Å apart. There, at one mean-value k-point, away from Γ, VASP relaxed eight defect structures with PBEsol, and then, with r²SCAN+rVV10, the best at each charge that the defect held. A relaxation stops, often at its first step in the second functional, once it is predicted to gain under 4 meV more in the first or 8 meV in the second, and that gain is counted. One that runs out of steps may have up to 50 meV left. The size correction (after Kumagai and Oba) uses a static permittivity of 5 to 36 by axis.", "Only the nearest neighbours are listed, so longer bonds may be left out.", "A shallow level's depth isn't the hybrid's own, since the model takes its mass and permittivity from the study in r²SCAN.", "The remaining notes are on the crystal's structure and ground state.", "The gap in r²SCAN+rVV10 is typically 20 to 30% too narrow, by our tests."], "caution": "Some of these results are doubtful; see the notes after them.", "values": {"host_band_gap_eV": 2.03, "stable_charges": [1, 0], "transition_levels": [{"charges": "+1/0", "above_valence_band_eV": 2.01, "below_conduction_band_eV": 0.02, "kind": "shallow donor"}]}, "structure": {"cell": {"a": 3.633, "c": 18.021}, "sites": [["Hf", "3a", 0, 0, 0], ["S", "6c", 0, 0, 0.2536]], "relaxed_in": "r²SCAN+rVV10", "starting_structure": "a calculated one from the Alexandria database"}, "ground_state": {"method": "r²SCAN+rVV10", "program": "our DFT code", "energy_above_hull_meV_per_atom": 7, "magnetic_order": "none"}, "notes_on_the_results": {"notes": ["VASP then ran DD-RSH-CAM on two of the defect's structures and on the perfect cell, with the atoms held. Those are the states that were stable in r²SCAN or might become so, and the hybrid hasn't tested any other charge. The valence-band top is the perfect cell's highest level, moved by r²SCAN's step from its k-point to the true top, and the gap of 2.0 eV is DD-RSH-CAM's by our DFT code. These values leave out spin–orbit coupling, which hardly changes the ground state's gap. DD-RSH-CAM's share of exact exchange falls from 100% at short range to 14% at long range, which is the inverse of the crystal's electronic permittivity, and is half way between at 0.4 Å. Where a band edge is made of d levels whose shell isn't full, DD-RSH-CAM's gap can be far too wide: by 1 to 3 eV in the monoxides from MnO to NiO (Liu et al., 2020, J. Phys.: Condens. Matter 32, 015502). In our tests it is 0.7 eV too wide in TiO₂, whose shell is empty, and in LiCoO₂, whose cobalt has no moment, it is 6.5 eV where HSE06 gives 4.2.", "As the Fermi level rises through the gap, the defect's charge goes from +1 to 0. (+1/0) is shallow: no deeper state of its electron was found, and a hydrogen-like model with a calculated band mass of 0.48 free-electron masses binds it by roughly 0.019 eV. No negative state was found to be stable in the gap.", "Counting from the valence-band top, the study from r²SCAN+rVV10's energies, in HSE06's gap of 1.8 eV, has (+1/0) shallow, about 0.019 eV from the conduction-band bottom by a hydrogen-like model.", "At a charge of +1, it has 3 Hf at 2.30 to 2.34 Å, where S had 3 Hf at 2.54 Å, and lies 0.7 Å off the site.", "In DD-RSH-CAM some of the charge is in a band at a charge of 0, so that state is left out.", "At a charge of −1 the extra electrons spread widely from each of the search's usual starting structures that settled in PBEsol, whose conduction band lies too low. So four distorted starting structures were relaxed again at a k-point where that band lies 0.28 eV higher. None gave a settled structure with those electrons localised in the gap. A DX centre isn't ruled out.", "These further numbers aren't settled. A state at a charge of 0 isn't counted, since some of the charge is in a band. If it is counted, then by DD-RSH-CAM's own states, at +1 and 0, (+1/0) lies 0.00 eV below the conduction-band bottom. The energy of so spread an electron depends on the cell. At its one k-point, the perfect crystal's lowest empty level lies 0.30 eV above the conduction-band bottom, and the electron gains up to 0.24 eV by exchange with itself.", "The remaining notes are on the crystal's structure and ground state.", "The crystal lies 7 meV per atom above another structure of this formula, in space group P-3m1."]}, "run_times": {"this_property": ["Our DFT code, r²SCAN DFPT permittivity and Born charges with their ground state (3 atoms, 242 k-points, further k-points of its own for the field's response): 16 s on 4 vCPUs (AMD EPYC).", "Our DFT code, RPA@r²SCAN dielectric matrix at one q-point with its ground state (3 atoms, 16 k-points, 616 empty bands, 150 eV screening cutoff): 5 s on 4 vCPUs (AMD EPYC).", "Our DFT code, DD-RSH-CAM single point (3 atoms, 256 k-points): 21 s on 16 vCPUs (AMD EPYC).", "Our DFT code, DD-RSH-CAM's screened stand-in single point with band energies (3 atoms, 256 k-points, bands at 3 k-points): 23 s on 16 vCPUs (AMD EPYC).", "Our DFT code, r²SCAN single point, 2 runs (3 atoms): 3 s (196 k-points) and 4 s (500 k-points) on 4 vCPUs (AMD EPYC).", "Our DFT code, r²SCAN single point with band energies, 3 runs (3 atoms): from 5 s (196 k-points, bands at 16 k-points) to 6 s (196 k-points, bands at 99 k-points) on 4 vCPUs (AMD EPYC), summing to 16 s.", "Our DFT code, HSE06 single point with band energies (3 atoms, 256 k-points, bands at 3 k-points): 31 s on 16 vCPUs (AMD EPYC).", "Our DFT code, r²SCAN DFPT Γ-point phonons, permittivity and Born charges with their ground state (3 atoms, 242 k-points, further k-points of its own for the field's response): 21 s on 4 vCPUs (AMD EPYC).", "pydefect, finite-size charge corrections, 8 runs: 2 to 3 s each on 4 vCPUs, summing to 17 s.", "Its runs, timed or not, include those on the perfect crystal, and the semilocal search for the defect's structures."]}}